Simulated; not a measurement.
{"formula": "C19H15FO2", "space_group": "P-1", "property": "relaxed structure and formation energy", "method": {"name": "r²SCAN+rVV10", "program": "dft", "known_error": "On molecular and organic crystals with hydrogen in our tests, none with a Hubbard U, it put 14 formation energies 0.1 eV per atom below their measured enthalpies, and made volumes 5% too small, on average. Its competing phases and elements may have used any of our builds. Put on one zero, their energies agreed within 0.13 meV per atom in nine of ten, but about one magnetic run in fifty ended in another state."}, "notes": ["The hull is built from a list of measured and predicted phases of these elements, in the same method. Most of those were relaxed by a learned potential and then loosely by DFT, which in a few left the potential's cell as it was.", "The formation energy leaves out zero-point energy, which matters with so much hydrogen.", "The cohesive energy is relative to free atoms, and not to free molecules.", "An organic compound can lie far above the hull and still keep, since its bonds change only over high barriers.", "The groups are judged by their atoms' distances, and leave out bonds to metals.", "A label such as C1 counts that element's sites, in the structure's order.", "The formation energy is relative to graphite, H₂ molecules, O₂ molecules and F₂ molecules.", "Our list of phases has no other structure of this formula, so none was compared.", "In a crystal of molecules, the gap in r²SCAN+rVV10 was typically 35 to 45% narrower than by G₀W₀ in our tests."], "values": {"formation_energy_eV_per_atom": -0.181, "energy_above_hull_meV_per_atom": 177, "cohesive_energy_eV_per_atom": 5.26, "band_gap_eV": 2.87, "gap_is_direct": true, "least_direct_gap_eV": 2.87, "density_g_per_cm3": 1.4, "volume_Å3_per_atom": 9.45, "magnetic_order": "none", "covalent_groups_of_non_metals_per_formula_unit": {"C19H15FO2": 1}, "dimensions_of_bonding": 0, "is_polar": false, "nearest_neighbours_Å": {"H–O": 1.01, "C–H": 1.08, "C–O": 1.23, "C–F": 1.35, "C–C": 1.37}, "neighbours": {"C1, C3, C5, C6 and C12": "3 C at 1.38 to 1.52 Å", "C2": "1 H at 1.09 Å and 3 C (2 at 1.52 and 1 at 1.53 Å)", "C4, C8, C9, C11, C13, C14, C15, C16, C17 and C19": "1 H at 1.08 to 1.09 Å and 2 C at 1.37 to 1.42 Å (C–C–C 118 to 122°)", "C7": "1 F at 1.35 Å and 2 C at 1.38 and 1.39 Å", "C10": "3 H at 1.09 Å and 1 C at 1.53 Å", "C18": "2 O at 1.23 and 1.32 Å (123° apart) and 1 C at 1.48 Å", "H1, H2, H3, H4, H5, H6, H7, H8, H9, H10, H11, H12, H14 and H15": "1 C at 1.08 to 1.09 Å", "H13": "1 O at 1.01 Å, facing 1 O at 1.56 Å (O–H···O 176°)", "O1": "1 C at 1.23 Å", "O2": "1 H at 1.01 Å and 1 C at 1.32 Å", "F": "1 C at 1.35 Å"}, "lowest_mixture_of_other_formulas": [{"formula": "C", "share_of_atoms": 0.446}, {"formula": "CH4", "space_group": "I-43m", "share_of_atoms": 0.338, "formation_energy_eV_per_atom": -0.258, "structure_is_from": "the Materials Project"}, {"formula": "(H3O)F", "space_group": "Pnma", "share_of_atoms": 0.135, "formation_energy_eV_per_atom": -1.363, "structure_is_from": "the Materials Project"}, {"formula": "H2O", "space_group": "R-3", "share_of_atoms": 0.081, "formation_energy_eV_per_atom": -1.067, "structure_is_from": "the Materials Project"}], "energy_above_that_mixture_meV_per_atom": 177}, "structure": {"cell": {"a": 7.439, "b": 10.08, "c": 10.57, "alpha": 114.09, "beta": 92.22, "gamma": 102.49}, "sites": [["C", "2i", 0.0047, 0.4887, 0.2227], ["C", "2i", 0.0248, 0.2316, 0.4087], ["C", "2i", 0.0341, 0.9245, 0.7123], ["C", "2i", 0.0418, 0.894, 0.0709], ["C", "2i", 0.0535, 0.6191, 0.7217], ["C", "2i", 0.0829, 0.3516, 0.3554], ["C", "2i", 0.0874, 0.0265, 0.192], ["C", "2i", 0.1272, 0.4875, 0.8603], ["C", "2i", 0.1375, 0.1973, 0.9597], ["C", "2i", 0.1694, 0.2355, 0.5179], ["C", "2i", 0.193, 0.5703, 0.2512], ["C", "2i", 0.2102, 0.0263, 0.7408], ["C", "2i", 0.2457, 0.6921, 0.7472], ["C", "2i", 0.2615, 0.1585, 0.8648], ["C", "2i", 0.2647, 0.4337, 0.3796], ["C", "2i", 0.3108, 0.5638, 0.8862], ["C", "2i", 0.32, 0.5441, 0.3296], ["C", "2i", 0.3412, 0.0057, 0.6365], ["C", "2i", 0.371, 0.6659, 0.8276], ["H", "2i", 0.0794, 0.406, 0.9017], ["H", "2i", 0.0966, 0.7472, 0.5394], ["H", "2i", 0.1047, 0.1602, 0.563], ["H", "2i", 0.1452, 0.8663, 0.0015], ["H", "2i", 0.1788, 0.2995, 0.056], ["H", "2i", 0.217, 0.3485, 0.6021], ["H", "2i", 0.2341, 0.6531, 0.2099], ["H", "2i", 0.2893, 0.1991, 0.4724], ["H", "2i", 0.2965, 0.7699, 0.7025], ["H", "2i", 0.3697, 0.4113, 0.4364], ["H", "2i", 0.3992, 0.2314, 0.8838], ["H", "2i", 0.4105, 0.5435, 0.9493], ["H", "2i", 0.4127, 0.9205, 0.3927], ["H", "2i", 0.4646, 0.6063, 0.3514], ["H", "2i", 0.5166, 0.7237, 0.8452], ["O", "2i", 0.2912, 0.9233, 0.5106], ["O", "2i", 0.4873, 0.9119, 0.3127], ["F", "2i", 0.2613, 0.1147, 0.2162]], "relaxed_in": "r²SCAN+rVV10", "before_relaxation": {"source": "a measured one from the Crystallography Open Database", "space_group": "P-1", "cell": {"a": 7.54, "b": 10.434, "c": 10.816, "alpha": 113.8, "beta": 91.87, "gamma": 103.11}, "sites": [["C", "2i", 0.0026, 0.4796, 0.2235], ["C", "2i", 0.0188, 0.2289, 0.4041], ["C", "2i", 0.0372, 0.924, 0.7121], ["C", "2i", 0.0413, 0.8997, 0.0809], ["C", "2i", 0.0551, 0.6271, 0.7254], ["C", "2i", 0.0776, 0.3463, 0.352], ["C", "2i", 0.0811, 0.0299, 0.1942], ["C", "2i", 0.1271, 0.4972, 0.8565], ["C", "2i", 0.1296, 0.1936, 0.9434], ["C", "2i", 0.1597, 0.2348, 0.5128], ["C", "2i", 0.1876, 0.5613, 0.2545], ["C", "2i", 0.2059, 0.0266, 0.7355], ["C", "2i", 0.244, 0.7019, 0.7553], ["C", "2i", 0.2516, 0.1583, 0.8515], ["C", "2i", 0.2558, 0.4292, 0.3786], ["C", "2i", 0.3059, 0.573, 0.8845], ["C", "2i", 0.3097, 0.5374, 0.3307], ["C", "2i", 0.3378, 0.0066, 0.6344], ["C", "2i", 0.3657, 0.6761, 0.8325], ["H", "2i", 0.0869, 0.4247, 0.8927], ["H", "2i", 0.0913, 0.7552, 0.5528], ["H", "2i", 0.1, 0.1624, 0.5461], ["H", "2i", 0.1325, 0.8742, 0.0191], ["H", "2i", 0.1646, 0.285, 0.0259], ["H", "2i", 0.2, 0.3344, 0.5888], ["H", "2i", 0.2275, 0.6356, 0.2204], ["H", "2i", 0.274, 0.2085, 0.4716], ["H", "2i", 0.2885, 0.7741, 0.7195], ["H", "2i", 0.3481, 0.4126, 0.4323], ["H", "2i", 0.3722, 0.2266, 0.8676], ["H", "2i", 0.3935, 0.5557, 0.9411], ["H", "2i", 0.415, 0.912, 0.394], ["H", "2i", 0.4376, 0.596, 0.3532], ["H", "2i", 0.4956, 0.73, 0.8518], ["O", "2i", 0.2924, 0.924, 0.5137], ["O", "2i", 0.496, 0.91, 0.318], ["F", "2i", 0.2518, 0.1202, 0.2138]]}}, "measured": ["Measured at 296 K: a = 7.540 Å, b = 10.434 Å, c = 10.816 Å, α = 113.80°, β = 91.87° and γ = 103.11° (Gerkin, Acta Crystallographica C, 2000; COD 2011119). The relaxed volume is 6.9% smaller. In the measured cell, the relaxed fractional coordinates put every atom but H within 0.17 Å of its measured place, and every H within 0.31 Å. A measured place of H is often rough, above all where it was found with X-rays, which hardly see H and put it too near the atom that it is bonded to."], "notes_on_the_results": {"notes": ["DFT reaches this structure both by itself and after a learned potential has taken the relaxation's first steps. No distortion of lower symmetry was looked for, except any that an order of spins or orbitals brings, so the crystal may be unstable against one.", "Its volume ends 7% smaller than in the measured structure from which it began. The calculation leaves out thermal and zero-point expansion.", "The strongest bonds, judged by their lengths, form separate C₁₉H₁₅O₂F groups, and the shortest contact between those is H–O at 1.56 Å. Between atoms other than H it is O–O at 2.57 Å.", "No moments survive from a start with parallel spins.", "The band gap is direct, at the zone-boundary point k = (0.5, −0.5, 0). The conduction bands are as low at a point near k = (0.13, −0.19, 0.45), to within 0.01 eV. Here k is in the reciprocal axes of the conventional cell."]}, "run_times": {"relaxation_and_ground_state": ["The learned potential PET-MAD, first guess at the structure, which DFT may not use (74 atoms): 64 s on 4 vCPUs (AMD EPYC).", "r²SCAN+rVV10 single point, 2 runs (74 atoms, 12 k-points, spin-polarised): 14 to 16 s each on 16 vCPUs (AMD EPYC).", "r²SCAN+rVV10 relaxation, 3 runs (74 atoms): from 24 s (12 k-points, 13 steps) to 42 s (12 k-points, 14 steps) on 16 vCPUs (AMD EPYC), summing to 96 s.", "r²SCAN+rVV10 single point with band energies, 3 runs (74 atoms, 12 k-points): from 12 s (bands at 15 k-points) to 28 s (bands at 66 k-points) on 16 vCPUs (AMD EPYC), summing to 58 s.", "Together these used 53 vCPU-minutes."]}}